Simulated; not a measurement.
{"formula": "RbSbS2", "space_group": "P-1", "property": "dielectric response", "method": {"name": "r²SCAN perturbation theory for the field, and r²SCAN+rVV10 finite displacements for the vibrations, at 0 K", "program": "dft", "known_error": "In our tests against measurements, in r²SCAN, electronic permittivities of main-group and closed-shell compounds were typically 4% too high (65 crystals), and static ones under 20 were 4% off (85, mostly measured at room temperature)."}, "notes": ["The indices and the reflectance, at normal incidence, hold well below the gap and above the vibrations, and the polarisability is by Clausius and Mossotti's relation. A single permittivity is a mean over directions, and the single index and the reflectance follow from the mean electronic permittivity. The principal indices are listed lowest first, and the birefringence is their spread.", "Tensors have x along a and y in the plane of a and b, and a Born tensor is that of the atom at its site's listed position, with a row for each direction of the field. An element's sites are numbered in the structure's order.", "The listed frequencies are harmonic, at Γ and transverse, with each degenerate set given once. Stability away from Γ wasn't calculated.", "The values leave out spin–orbit coupling.", "The remaining notes are on the crystal's structure and ground state.", "A measured crystal that otherwise matches it is reported with a distortion to a lower symmetry, which the calculated one lacks.", "The gap in r²SCAN+rVV10 is typically 20 to 30% too narrow, by our tests."], "caution": "The crystal's structure or ground state is in some doubt; see the notes after the results.", "values": {"static_permittivity": 19.4, "electronic_permittivity": 5.17, "ionic_permittivity": 14.2, "refractive_index": 2.27, "principal_refractive_indices": [2.052, 2.09, 2.633], "birefringence": 0.581, "reflectance_below_the_gap": 0.151, "electronic_polarisability_Å3_per_formula_unit": 16.3, "static_permittivity_tensor": [[9.73, -0.61, -10.27], [-0.61, 6.71, 2.94], [-10.27, 2.94, 41.6]], "electronic_permittivity_tensor": [[4.51, -0.11, -0.58], [-0.11, 4.29, 0.45], [-0.58, 0.45, 6.71]], "born_charges_e": [{"site": "Rb1", "mean": 1.33, "tensor": [[1.33, 0.06, 0.03], [0.11, 1.47, -0.05], [0, -0.15, 1.19]]}, {"site": "Rb2", "mean": 1.32, "tensor": [[1.32, 0.05, -0.02], [-0.01, 1.27, -0.09], [0.02, -0.07, 1.39]]}, {"site": "Sb1", "mean": 2.74, "tensor": [[2.75, -0.46, -1.12], [-0.66, 1.39, 0.32], [-2.04, 0.38, 4.07]]}, {"site": "Sb2", "mean": 2.67, "tensor": [[1.02, 0.18, -0.26], [0.47, 1.86, 0.78], [0.54, 1.08, 5.14]]}, {"site": "S1", "mean": -2.12, "tensor": [[-1.2, 0.04, 0.62], [0.22, -2.2, -0.23], [0.72, -0.69, -2.95]]}, {"site": "S2", "mean": -2.05, "tensor": [[-1.16, 0.69, 0.31], [0.29, -1.81, -0.38], [0.5, -0.8, -3.2]]}, {"site": "S3", "mean": -2.01, "tensor": [[-1.68, -0.32, 0.16], [-0.8, -1.21, -0.35], [-0.96, -0.12, -3.15]]}, {"site": "S4", "mean": -1.88, "tensor": [[-2.38, -0.25, 0.28], [0.39, -0.76, -0.01], [1.22, 0.38, -2.49]]}], "infrared_active_frequencies_cm-1": [32, 38, 58, 63, 76, 82, 86, 92, 117, 123, 141, 150, 170, 184, 204, 225, 232, 306, 310, 342, 351], "permittivity_that_each_adds": [5.58, 0.01, 0.02, 0.26, 0.06, 0.1, 0.38, 0.33, 1.65, 3.67, 0.66, 0.48, 0.11, 0.12, 0.09, 0.07, 0.11, 0.25, 0.08, 0.1, 0.05], "other_optical_frequencies_cm-1": [41, 45, 50, 57, 61, 65, 69, 74, 83, 102, 111, 123, 133, 146, 154, 180, 187, 204, 227, 248, 306, 316, 340, 343], "highest_polar_longitudinal_frequency_cm-1": 365}, "structure": {"cell": {"a": 6.45, "b": 6.467, "c": 12.095, "alpha": 101.11, "beta": 99.47, "gamma": 103.97}, "sites": [["Rb", "2i", 0.1702, 0.4361, 0.3466], ["Rb", "2i", 0.2118, 0.8907, 0.0778], ["Sb", "2i", 0.2843, 0.9877, 0.5868], ["Sb", "2i", 0.3051, 0.4161, 0.8463], ["S", "2i", 0.2611, 0.0235, 0.8179], ["S", "2i", 0.2915, 0.3754, 0.6239], ["S", "2i", 0.3056, 0.4226, 0.0922], ["S", "2i", 0.3285, 0.983, 0.3665]], "relaxed_in": "r²SCAN+rVV10", "starting_structure": "a calculated one from the Materials Project"}, "ground_state": {"method": "r²SCAN+rVV10", "program": "dft", "energy_above_hull_meV_per_atom": 0, "magnetic_order": "none"}, "notes_on_the_results": {"notes": ["Of the 14.2 that the ions add to the mean permittivity, 5.58 comes from the vibration at 32 cm⁻¹ (kinetic energy 65% Sb, 21% S and 13% Rb), 3.67 from that at 123 cm⁻¹ (62% S and 29% Sb) and 1.65 from that at 117 cm⁻¹ (52% Sb, 34% S and 14% Rb). The polar vibrations' mean frequency, weighted by what each adds and taken over inverse squares, is 48 cm⁻¹.", "The lowest optical vibration's kinetic energy is 65% Sb, 21% S and 13% Rb, and the highest one's 81% S and 19% Sb.", "The structure's symmetry forbids piezoelectricity.", "The remaining notes are on the crystal's structure and ground state.", "Only estimates put some other structures of this formula higher, so one may still be lower. They rest partly on a stored DFT result in the DFT code's r²SCAN, shifted by a fit to the scale of the DFT code's r²SCAN+rVV10, and partly on a structure that a learned potential relaxed, and DFT didn't."]}, "run_times": {"this_property": ["r²SCAN+rVV10 finite-difference Γ-point phonons with their ground state (16 atoms, 40 k-points): 8.0 min on 16 vCPUs (Intel Xeon).", "r²SCAN DFPT permittivity and Born charges with their ground state (16 atoms, 40 k-points, further k-points of its own for the field's response): 21 s on 16 vCPUs (AMD EPYC).", "Together these used 2.2 vCPU-hours."]}}